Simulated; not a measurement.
{"formula": "MoSi2", "space_group": "P6_222", "property": "surface energy and band edges", "of": {"face": "(1 0 -1 0)", "termination": "half a plane of Mo, with 2 Si at 0.65 Å beneath it as cut"}, "method": {"name": "r²SCAN on a slab, with HSE06 for the band edges that are marked so", "program": "dft", "known_error": "In our tests on ten faces, ionisation energies were on average 0.4 eV off in HSE06 and 0.8 in r²SCAN, and up to 1.1 and 1.7 too low (MgO), and seven faces' affinities 0.3 and 0.4 eV off on average, and up to 0.9 and 1.2; the surface energy is untested."}, "notes": ["The band edges given are the crystal's own.", "Broken Si–Si bonds may be left dangling, and a face that rebonds can have a far lower energy and other band edges.", "The surface stress is rough: in our test on one face of a metal, it went from 0.8 to 1.9 N/m with the mesh and the thickness.", "The cut leaves half of one plane on each side, and a face that ends in a whole plane can have very different values.", "The cut breaks 29.9 Mo–Si (2.57 to 2.67 Å), 23.2 Si–Si (2.55 to 2.67 Å) and 6.6 Mo–Mo (3.17 Å) bonds per nm², for the two new faces together.", "The slab is bare and stoichiometric. A learned potential (PET-OMat) chose its cut and starting positions, from which r²SCAN relaxed it, with its middle held. A reconstruction may have been missed.", "The remaining notes are on the crystal's structure and ground state.", "A real form can lie above another if it is made at high pressure or temperature. DFT can also misrank two forms, as r²SCAN puts rutile above anatase, and hcp Co above bcc.", "In an intermetallic compound, boride, carbide or silicide of a transition metal, the gap in r²SCAN can be too wide as well as too narrow."], "caution": "Some of these results are doubtful; see the notes after them.", "values": {"surface_energy_J_per_m2": 2.41, "ionisation_energy_eV": 3.76, "electron_affinity_eV": 3.6, "ionisation_energy_hse06_eV": 3.78, "electron_affinity_hse06_eV": 3.24, "work_function_eV": 4.04, "gap_at_face_eV": 0.0, "tensile_surface_stress_averaged_over_directions_N_per_m": 2.2, "outer_atoms_move_out_from_slab_middle_A": {"Mo": -0.24}}, "measured": ["Measured on MoSi2 (I4/mmm): work function 4.5 eV (approximate mid-value of reported values).", "Measured on MoSi2 (I4/mmm): work function 4.73 eV."], "structure": {"cell": {"a": 4.584, "c": 6.576}, "sites": [["Mo", "3c", 0.5, 0, 0], ["Si", "6i", 0.1639, 0.3278, 0]], "relaxed_in": "r²SCAN", "starting_structure": "a calculated one from the Materials Project", "slab": {"atoms": 90, "thickness_A": 19.8, "surface_cell": {"a": 8.02, "b": 8.02, "gamma": 69.8}}}, "ground_state": {"method": "r²SCAN", "program": "dft", "energy_above_hull_meV_per_atom": 30, "magnetic_order": "none"}, "notes_on_the_results": {"notes": ["The face has states of its own at the Fermi level. Moments or a larger reconstruction could open a gap and lower the energy.", "In the slab's middle the Fermi level lies 0.3 eV under the crystal's gap. In a thick crystal, charge would pass between the face and the inside and bend the bands, so the ionisation energy and the affinity may be too low by about as much.", "HSE06 was run on a mesh that is coarse for a slab with no gap, so its band edges are less sure.", "Another cut of this face gives 2.43 J/m², as the mean of its two sides.", "Another cut of this face gives 2.29 J/m², as the mean of its two sides.", "The remaining notes are on the crystal's structure and ground state.", "The crystal lies 30 meV per atom above another structure of this formula, a measured one (COD 1010282) in space group I4/mmm."]}, "run_times": {"this_property": ["The learned potential PET-OMat, first guess at the structure, which DFT may not use (9 atoms): 7 s on 4 vCPUs (AMD EPYC).", "The learned potential PET-OMat, screening and relaxations of candidate slabs, 3 runs (at most 128 atoms): from 55 s (1 face) to 3.0 min (14 faces) on 16 vCPUs, summing to 5.0 min.", "r²SCAN relaxation in a fixed cell, 2 runs (18 atoms, cell with vacuum): 17 s (64 k-points, 4 steps) and 19 s (25 k-points, 5 steps) on 4 vCPUs.", "r²SCAN relaxation in a fixed cell, 16 runs (cell with vacuum): from 14 s (27 atoms, 20 k-points, 5 steps) to 2.4 min (90 atoms, 25 k-points, 6 steps) on 16 vCPUs, summing to 16 min.", "r²SCAN single point, 9 runs: from 8 s (18 atoms, 25 k-points, cell with vacuum) to 1.9 min (9 atoms, 1,836 k-points) on 4 vCPUs, summing to 4.9 min.", "r²SCAN single point, 23 runs: from 16 s (54 atoms, 9 k-points, cell with vacuum) to 3.8 min (90 atoms, 60 k-points, cell with vacuum) on 16 vCPUs (AMD EPYC), summing to 30 min.", "HSE06 single point with band energies (9 atoms, 144 k-points, bands at 1 k-point): 22 s on 16 vCPUs (AMD EPYC).", "r²SCAN single point with band energies, 2 runs (9 atoms, bands at 1 k-point): 5 s (245 k-points) and 6 s (144 k-points) on 4 vCPUs (AMD EPYC).", "HSE06 single point, 6 runs (cell with vacuum): from 92 s (18 atoms, 25 k-points) to 23 min (36 atoms, 15 k-points) on 16 vCPUs (AMD EPYC), summing to 86 min.", "Together these used 37 vCPU-hours.", "These runs were for 6 cuts of its faces together."]}}